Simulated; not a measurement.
{"series": "MoO2Cl2* + B* → MoO2Cl* + BCl* on Mo(321)", "what_changes": "the layer that covers the face", "about": "These values are gathered from the members' own records, and the series may have further members that aren't given here. A pair of members is compared in the methods that have both. The methods disagree on it if two put it in opposite orders, each by more than any stated margin, and it's otherwise too close to tell if one is within that margin. Signs are counted likewise. A percentage is null where the mean size is within the margin. Agreement between methods doesn't show that they're right.", "quantities": [{"quantity": "the top above the reactants, in eV", "methods_and_checks": ["Plane-wave PAW DFT. rev-vdW-DF2 made the structures and vibrations, from starts that learned potentials proposed, and r²SCAN+rVV10, optB88-vdW and RPBE are single points on those structures. optB88-vdW is close kin to rev-vdW-DF2, so their agreement shows little. RPBE has no dispersion, so it binds large fragments too weakly, to the slab and to each other. A star marks what is adsorbed. Energies are electronic, with no zero-point energy unless they say so. PET-MAD ran with D3 dispersion. A covered cell keeps its whole layer, and no barrier to getting through that is counted. Against 15 barriers of small molecules on Ru, Rh, Ir and NiAl, derived from measurements (three are those of functionals that match molecular beams, one of them RPBE), the mean absolute error was 0.41 eV (46% of the mean size) in rev-vdW-DF2, 0.50 (55%) in r²SCAN+rVV10, 0.35 (39%) in optB88-vdW and 0.16 (18%) in RPBE. On average rev-vdW-DF2 put the 7 from the gas 0.56 eV (77%) too low, the 5 splittings on the surface 0.29 eV (31%) too low and the 3 recombinations 0.28 eV (22%) too high. In rev-vdW-DF2, 29 differences between them of over 0.2 eV (0.87 on average) were 58% off, and 86% had the right sign. So rev-vdW-DF2 missed our pass mark (0.2 eV and 25%, with differences under 50% off and 85% right in sign). RPBE met it. Trends between faces are barely tested. No measured case had a halogen, a precursor or a large ligand, or was on Mo or a silicide. That check is of clean faces. Among spectators only two values were checked, water's binding among O on Ru and CO's barrier to burning among O on Rh (with 0.44 of a layer, against the measured 0.5), and the mean absolute error was 0.18 eV (20% of the mean size) in rev-vdW-DF2, 0.33 (37%) in r²SCAN+rVV10, 0.18 (21%) in optB88-vdW and 0.27 (30%) in RPBE. These are too few for a pass."], "members": [{"member": "none", "note": "On the lowest proposed path DFT couldn't converge this step's saddle, so the barrier is only an estimate, which may be too high or too low.", "rev-vdW-DF2": 1.22, "r²SCAN+rVV10": 1.34, "optB88-vdW": 1.24, "RPBE": 1.24}, {"member": "B*, 18 in the cell, or 16.2 a nm²", "note": "Its own record lists doubts. ", "rev-vdW-DF2": 1.4, "r²SCAN+rVV10": 1.45, "optB88-vdW": 1.4, "RPBE": 1.37}], "agreement": {"margin": 0.05, "all methods but RPBE": {"on_each_member's_sign": {"agree": 2, "disagree": 0}, "on_each_pair's_order": {"agree": 1, "disagree": 0}}, "all methods": {"on_each_member's_sign": {"agree": 2, "disagree": 0}, "on_each_pair's_order": {"agree": 1, "disagree": 0}}, "r²SCAN+rVV10 against rev-vdW-DF2": {"on_each_member's_sign": {"agree": 2, "disagree": 0}, "on_each_pair's_order": {"agree": 1, "disagree": 0}, "mean_difference": 0.085, "mean_absolute_difference_as_percent_of_the_mean_size": 6.5, "mean_absolute_difference_in_changes_between_members_as_percent_of_their_mean_size": 38.9}, "optB88-vdW against rev-vdW-DF2": {"on_each_member's_sign": {"agree": 2, "disagree": 0}, "on_each_pair's_order": {"agree": 1, "disagree": 0}, "mean_difference": 0.01, "mean_absolute_difference_as_percent_of_the_mean_size": 0.8, "mean_absolute_difference_in_changes_between_members_as_percent_of_their_mean_size": 11.1}, "RPBE against rev-vdW-DF2": {"on_each_member's_sign": {"agree": 2, "disagree": 0}, "on_each_pair's_order": {"agree": 1, "disagree": 0}, "mean_difference": -0.005, "mean_absolute_difference_as_percent_of_the_mean_size": 1.9, "mean_absolute_difference_in_changes_between_members_as_percent_of_their_mean_size": 27.8}}}]}